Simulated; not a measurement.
{"formula": "K3CuH4", "space_group": "Pmmn", "property": "elastic stiffness", "method": {"name": "r²SCAN, from the stresses under strains of about 1% with the atoms relaxed, at 0 K", "program": "dft", "known_error": "In our tests of r²SCAN on semiconductors and insulators without moments, the bulk modulus was typically 6% from the measured one (167 crystals), and the shear modulus 4%, mostly too high (57)."}, "notes": ["The constants are the independent ones, in Voigt's notation, with x along a and y in the plane of a and b.", "The remaining notes are on the crystal's structure and ground state.", "The gap in r²SCAN is typically 20 to 30% too narrow, by our tests."], "caution": "Some of these results are doubtful; see the notes after them.", "values": {"bulk_modulus_GPa": null, "shear_modulus_GPa": null, "young_modulus_GPa": null, "poisson_ratio": null, "elastically_stable": false, "elastic_constants_GPa": {"C11": 35.5, "C12": 13.0, "C13": 5.7, "C22": 41.9, "C23": 17.5, "C33": 36.0, "C44": 13.1, "C55": -16.6, "C66": 18.1}, "density_g_per_cm3": 2.23}, "structure": {"origin_choice": 2, "cell": {"a": 5.624, "b": 8.449, "c": 5.806}, "sites": [["K", "2a", 0.25, 0.25, 0.1358], ["K", "4e", 0.25, 0.0024, 0.6869], ["Cu", "2b", 0.25, 0.75, 0.2831], ["H", "4e", 0.25, 0.5812, 0.146], ["H", "4f", 0.521, 0.25, 0.5338]], "relaxed_in": "r²SCAN", "starting_structure": "a calculated one from the Alexandria database"}, "ground_state": {"method": "r²SCAN", "program": "dft", "energy_above_hull_meV_per_atom": 16, "magnetic_order": "none"}, "notes_on_the_results": {"notes": ["The crystal is mechanically unstable, and has no moduli: the strain ε₅ lowers its energy."]}, "run_times": {"this_property": ["r²SCAN relaxation in a fixed cell for the elastic constants, 7 runs (16 atoms, 72 k-points): from 9 s to 22 s (both of those: 4 steps) on 16 vCPUs (Intel Xeon), summing to 84 s."]}}